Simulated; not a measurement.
{"formula": "Cs2ZnGe3Te8", "space_group": "P2_12_12_1", "property": "relaxed structure and ground state", "method": {"name": "PBE+D3", "program": "dft", "in_general": "The crystal is relaxed with density functional theory in a plane-wave PAW code, using PBE+D3, with spin. That is PBE, a GGA functional, with the D3(BJ) correction for dispersion forces. DFT starts from a learned potential's guess (PET-MAD or PET-OMat) where that lies near the starting structure, and from the starting structure too where the guess goes far. A few collinear magnetic orders are tried wherever a moment survives, and the relaxation keeps the starting symmetry unless such an order lowers it. All this is at 0 K, for perfectly ordered crystals, without zero-point energy, spin–orbit coupling or a Hubbard U.", "caveats": ["Spin–orbit coupling, which is left out, may narrow or close this gap. In our tests on 257 tellurides, pooled over methods from PBE and r²SCAN to hybrids and G₀W₀, it took 0.2 eV off the gap in the median, and up to 0.6."]}, "values": {"volume_Å3_per_atom": 35.11, "density_g_per_cm3": 5.3, "formation_energy_eV_per_atom": -0.372, "band_gap_eV": 0.38, "least_direct_gap_eV": 0.39, "magnetic_order": "none"}, "structure": {"cell": {"a": 8.128, "b": 12.923, "c": 18.721}, "sites": [["Cs", "4a", 0.2494, 0.1102, 0.4507], ["Cs", "4a", 0.2347, 0.821, 0.3483], ["Zn", "4a", 0.0137, 0.0027, 0.1562], ["Ge", "4a", 0, 0.5101, 0.8486], ["Ge", "4a", 0.2299, 0.5767, 0.5196], ["Ge", "4a", 0.2467, 0.5608, 0.1745], ["Te", "4a", 0.01, 0.8741, 0.5448], ["Te", "4a", 0.0151, 0.8776, 0.7597], ["Te", "4a", 0.0265, 0.1234, 0.2712], ["Te", "4a", 0.0399, 0.1295, 0.0446], ["Te", "4a", 0.2363, 0.3742, 0.5405], ["Te", "4a", 0.2398, 0.374, 0.341], ["Te", "4a", 0.2456, 0.1381, 0.6521], ["Te", "4a", 0.2597, 0.3587, 0.1547]], "relaxed_in": "PBE+D3", "starting_structure": "a measured one from the Crystallography Open Database", "before_relaxation": {"space_group": "P2_12_12_1", "cell": {"a": 8.134, "b": 13.114, "c": 18.826}, "sites": [["Cs", "4a", 0.2474, 0.1158, 0.4498], ["Cs", "4a", 0.2467, 0.8198, 0.3487], ["Zn", "4a", 0.0118, 0.0002, 0.1543], ["Ge", "4a", 0.004, 0.5141, 0.847], ["Ge", "4a", 0.2366, 0.57, 0.517], ["Ge", "4a", 0.2428, 0.5558, 0.1761], ["Te", "4a", 0.0087, 0.8841, 0.5472], ["Te", "4a", 0.0134, 0.8905, 0.7621], ["Te", "4a", 0.0201, 0.1203, 0.268], ["Te", "4a", 0.0296, 0.1245, 0.0426], ["Te", "4a", 0.2394, 0.3754, 0.5457], ["Te", "4a", 0.2402, 0.3736, 0.3427], ["Te", "4a", 0.2434, 0.1342, 0.6518], ["Te", "4a", 0.2457, 0.3614, 0.1473]]}}, "measured": ["Measured at an unlisted temperature: a = 8.134 Å, b = 13.114 Å and c = 18.826 Å (Morris et al., Chemistry of Materials, 2013; COD 4001808). The relaxed volume is 2.1% smaller. In the measured cell, the relaxed fractional coordinates put every atom within 0.19 Å of its measured place."], "notes_on_the_results": {"notes": ["Relaxed Cs₂ZnGe₃Te₈: space group P2_12_12_1, 56 atoms in the primitive cell, 35.11 Å³ per atom, 5.30 g/cm³", "Neighbours: Cs1 has 9 Te at 3.79 to 4.18 Å. Cs2 has 11 Te at 3.71 to 4.70 Å, 1 Cs at 4.20 Å, 6 Ge at 4.50 to 4.97 Å and 2 Zn at 4.58 and 4.66 Å [1 more Te at 5.28 Å]. Zn has 4 Te (1 at 2.65, 2 at 2.66 and 1 at 2.67 Å) [ZnTe₄ tetrahedron, angles 98 to 118°]. Ge1, Ge2 and Ge3 have 4 Te at 2.57 to 2.66 Å [GeTe₄ tetrahedron, angles 98 to 117°]. Te1 and Te5 have 2 Ge at 2.65 to 2.66 Å (80 to 99° apart) and 3 Cs at 3.81 to 4.18 Å. Te2 has 2 Ge at 2.63 and 2.66 Å (97° apart) and 3 Cs (1 at 3.98, 1 at 4.06 and 1 at 4.70 Å). Te3 has 1 Ge at 2.57 Å, 1 Zn at 2.66 Å (Ge–Te–Zn 96°) and 3 Cs (1 at 3.82, 1 at 4.00 and 1 at 4.50 Å). Te4 has 1 Ge at 2.59 Å, 1 Zn at 2.66 Å (Ge–Te–Zn 98°) and 3 Cs (1 at 3.89, 1 at 3.95 and 1 at 4.16 Å). Te6 has 1 Ge at 2.60 Å, 1 Zn at 2.65 Å (Ge–Te–Zn 106°) and 1 Cs at 3.98 Å. Te7 has 1 Ge at 2.59 Å, 1 Zn at 2.67 Å (Ge–Te–Zn 97°) and 2 Cs at 3.71 and 3.79 Å. Te8 has 2 Ge at 2.64 and 2.66 Å (80° apart) and 2 Cs at 4.05 and 4.14 Å. The shortest Ge–Ge distance is 3.41 Å and Zn–Ge 3.88 Å.", "Formation energy: −0.372 eV per atom, from bcc Cs (space group Im-3m), hcp Zn (space group P6_3/mmc), Ge (space group Fd-3m) and trigonal Te (space group P3_121).", "Magnetism: no moments survive from a start with parallel spins.", "Band gap (PBE+D3): 0.38 eV, indirect, from Γ to a point near k = (0, 0.22, 0). At their nearest, the two edges' k-points lie 0.11 Å⁻¹ apart. The least direct gap is 0.39 eV, at a point near k = (0, 0.17, 0). Spin–orbit coupling, which is left out, may narrow or close this gap. In our tests on 257 tellurides, pooled over methods from PBE and r²SCAN to hybrids and G₀W₀, it took 0.2 eV off the gap in the median, and up to 0.6. Here k is in the reciprocal axes of the conventional cell."]}, "run_times": {"this_calculation": ["The learned potential PET-MAD, first guess at the structure, which DFT may not use (56 atoms): 23 s on 4 vCPUs (AMD EPYC).", "PBE+D3 single point, 3 runs (56 atoms): from 27 s (8 k-points, spin-polarised, light settings) to 1.8 min (6 k-points, spin-polarised) on 16 vCPUs, summing to 3.9 min.", "PBE+D3 single point (56 atoms, 8 k-points, light settings): 74 s on 4 vCPUs (Intel Xeon).", "PBE+D3 relaxation, 2 runs (56 atoms): 57 s (24 k-points, 2 steps) and 6.3 min (12 k-points, 10 steps) on 16 vCPUs.", "PBE+D3 single point with band energies, 2 runs (56 atoms, 12 k-points): 52 s (bands at 11 k-points) and 3.3 min (bands at 40 k-points) on 16 vCPUs (AMD EPYC).", "s-dftd3, D3 dispersion energies at several volumes (56 atoms): 2 s on 4 vCPUs (Intel Xeon).", "Together these used 4.2 vCPU-hours."]}}